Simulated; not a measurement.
{"material": "Ag(001) on MoB(112) (α-MoB structure)", "family": "metal films on borides", "design": {"metal": "Ag(001)", "substrate": "MoB(112)"}, "interface": "Ag(001) on MoB(112) (α-MoB structure)", "metal_structure": "fcc", "model": "A clean film on a clean face, at 0 K. It is strained to a common cell with at least six of its atoms to a layer, and never to a smaller one or a multiple of that, even where the two lattices match, so it usually meets the face at many different sites. The work of adhesion is the work to part them, or twice the metal's surface energy if that is less. The contact angle follows from it by the Young–Dupré equation.", "method": "r²SCAN+rVV10 with PAW at 450 eV, in the DFT code. The learned potential PET-MAD searched for the face's reconstruction and the film's placing, and DFT relaxed the lowest that it found, with the ceramic's lower half held and the film's outer layers rigid. There is no dipole correction. Each material's crystal and surface energy, and an insulator's band edges, were calculated once beforehand, and aren't among this design's timed runs.", "check_against_measurements": {"summary": "The work of adhesion was compared with published wetting, mostly read at second hand (Samsonov 1973, Passerone 2006 and 2007, and others). Nearly all is of liquid drops, whose works were divided by 0.78, the median ratio of the liquids' measured tensions to the calculated surface energies. On 18 pairs, changes were 1.21 J/m² off, against 1.36 for predicting none. All 18 were calculated to wet fully, though 13 were measured at over 90°, perhaps on oxidised faces. Each value is then twice the metal's surface energy, whatever the substrate. With one disputed pair, Cu on TiB₂, the method is no better than predicting no change. The height is unchecked. Those pairs are all on TiB₂, ZrB₂ and HfB₂, so the other borides are unchecked, as are films of Sb, Bi and compounds.", "properties": {"work of adhesion": {"bar": "missed, with an error in a change of 1.21 J/m² where at most 0.45 was allowed, and 55% of signs right where 80% were needed", "least_change_taken_as_resolved": "1.3 J/m²"}}}, "work_of_adhesion_J_per_m2": 2.3, "work_to_part_J_per_m2": 2.3, "work_to_part_before_sides_relax_J_per_m2": 2.46, "work_to_part_by_PET_MAD_J_per_m2": 1.8, "given_back_as_sides_relax_J_per_m2": {"film": 0.1, "ceramic": 0.07}, "contact_angle_degrees": 39, "metal_surface_energy_J_per_m2": 1.29, "ceramic_surface_energy_mean_of_both_faces_J_per_m2": 3.06, "first_layer_above_highest_ceramic_atom_angstrom": 2.0, "first_layer_to_nearest_ceramic_atom": {"Ag–B": {"least_angstrom": 2.19, "mean_angstrom": 2.59, "film_atoms": 9, "film_atoms_near_the_least": 5, "near_means_within_angstrom": 0.35}, "Ag–Mo": {"least_angstrom": 2.72, "mean_angstrom": 2.86, "film_atoms": 9, "film_atoms_near_the_least": 8, "near_means_within_angstrom": 0.35}}, "in_the_top_angstrom_of_a_cell_of_the_bare_face": "4 B and 4 Mo", "area_angstrom2": 77.0, "film_principal_strains": [0.0179, 0.0117], "angle_as_laid_between_film_shortest_in_plane_bond_and_face_shortest_repeat_degrees": 0.0, "k_mesh": [3, 3, 1], "crystals": ["MoB is indexed in I41/amd, with a = 3.111 Å, c = 16.931 Å, as DFT relaxed it. It started from the Crystallography Open Database's entry 9008953, which PET-MAD relaxed first."], "structure_relaxed_by_PET_MAD": {"cell_angstrom": [[0.0, 8.747, 0.0], [-8.8, 0.0, 0.0], [0.0, 0.0, 26.386]], "elements": ["B", "B", "B", "B", "Mo", "Mo", "Mo", "Mo", "Mo", "Mo", "Mo", "Mo", "B", "B", "B", "B", "B", "B", "B", "B", "Mo", "Mo", "Mo", "Mo", "Mo", "Mo", "Mo", "Mo", "B", "B", "B", "B", "B", "B", "B", "B", "Mo", "Mo", "Mo", "Mo", "Mo", "Mo", "Mo", "Mo", "B", "B", "B", "B", "B", "B", "B", "B", "Mo", "Mo", "Mo", "Mo", "Mo", "Mo", "Mo", "Mo", "B", "B", "B", "B", "Ag", "Ag", "Ag", "Ag", "Ag", "Ag", "Ag", "Ag", "Ag", "Ag", "Ag", "Ag", "Ag", "Ag", "Ag", "Ag", "Ag", "Ag", "Ag", "Ag", "Ag", "Ag", "Ag", "Ag", "Ag", "Ag", "Ag", "Ag", "Ag", "Ag", "Ag", "Ag", "Ag", "Ag", "Ag", "Ag"], "positions_angstrom": [[-1.114, 6.449, 5.5], [-5.514, 6.449, 5.5], [-4.388, 2.076, 5.5], [-8.788, 2.076, 5.5], [-2.19, 2.667, 5.799], [-6.59, 2.667, 5.799], [-3.31, 7.04, 5.798], [-7.711, 7.04, 5.798], [-1.107, 0.04, 6.126], [-5.507, 0.04, 6.126], [-4.393, 4.414, 6.125], [-8.794, 4.414, 6.125], [-2.172, 5.077, 5.868], [-6.572, 5.077, 5.868], [-3.328, 0.704, 5.869], [-7.728, 0.704, 5.869], [-3.306, 5.819, 7.602], [-7.706, 5.819, 7.602], [-2.195, 1.445, 7.602], [-6.595, 1.445, 7.602], [-4.374, 2.12, 7.812], [-8.774, 2.12, 7.812], [-1.127, 6.493, 7.812], [-5.528, 6.493, 7.812], [-3.3, 8.232, 8.207], [-7.7, 8.232, 8.207], [-2.2, 3.859, 8.207], [-6.6, 3.859, 8.207], [-4.4, 4.54, 8.384], [0.0, 4.54, 8.384], [-1.1, 0.167, 8.384], [-5.5, 0.167, 8.384], [-1.106, 5.258, 9.758], [-5.505, 5.254, 9.751], [-4.39, 0.896, 9.77], [0.006, 0.886, 9.748], [-2.188, 1.587, 9.942], [-6.59, 1.588, 9.938], [-3.31, 5.952, 9.935], [-7.704, 5.951, 9.931], [-1.116, 7.669, 10.313], [-5.51, 7.678, 10.296], [-4.385, 3.303, 10.34], [-8.782, 3.304, 10.322], [-2.201, 3.99, 10.541], [-6.6, 3.983, 10.54], [-3.291, 8.384, 10.544], [-7.695, 8.366, 10.525], [-3.316, 4.707, 12.083], [-7.72, 4.714, 12.058], [-2.194, 0.335, 12.045], [-6.595, 0.352, 12.018], [-4.394, 1.052, 12.05], [-8.799, 1.024, 11.993], [-1.112, 5.434, 12.01], [-5.51, 5.423, 11.998], [-3.333, 7.114, 12.366], [-7.7, 7.112, 12.36], [-2.163, 2.764, 12.395], [-6.602, 2.764, 12.405], [-4.381, 3.382, 12.706], [-8.784, 3.385, 12.657], [-1.14, 7.765, 12.664], [-5.526, 7.788, 12.558], [-5.682, 4.408, 14.705], [-2.778, 4.788, 14.543], [-8.566, 4.909, 14.592], [-5.81, 1.501, 14.79], [-2.958, 1.746, 14.829], [-8.754, 2.039, 14.67], [-5.69, 7.318, 14.704], [-2.795, 7.683, 14.952], [-8.784, 7.861, 14.772], [-7.21, 6.134, 16.749], [-4.262, 6.044, 16.778], [-1.306, 6.159, 16.778], [-7.254, 3.228, 16.769], [-4.303, 3.193, 16.839], [-1.402, 3.336, 16.714], [-7.269, 0.291, 16.809], [-4.354, 0.253, 16.859], [-1.356, 0.438, 16.849], [-5.77, 4.686, 18.849], [-2.836, 4.686, 18.849], [-8.703, 4.686, 18.849], [-5.77, 1.771, 18.849], [-2.836, 1.771, 18.849], [-8.703, 1.771, 18.849], [-5.77, 7.602, 18.849], [-2.836, 7.602, 18.849], [-8.703, 7.602, 18.849], [-7.236, 6.144, 20.886], [-4.303, 6.144, 20.886], [-1.37, 6.144, 20.886], [-7.236, 3.229, 20.886], [-4.303, 3.229, 20.886], [-1.37, 3.229, 20.886], [-7.236, 0.313, 20.886], [-4.303, 0.313, 20.886], [-1.37, 0.313, 20.886]]}, "structure_relaxed_by_DFT": {"cell_angstrom": [[0.0, 8.747, 0.0], [-8.8, 0.0, 0.0], [0.0, 0.0, 26.386]], "elements": ["B", "B", "B", "B", "Mo", "Mo", "Mo", "Mo", "Mo", "Mo", "Mo", "Mo", "B", "B", "B", "B", "B", "B", "B", "B", "Mo", "Mo", "Mo", "Mo", "Mo", "Mo", "Mo", "Mo", "B", "B", "B", "B", "B", "B", "B", "B", "Mo", "Mo", "Mo", "Mo", "Mo", "Mo", "Mo", "Mo", "B", "B", "B", "B", "B", "B", "B", "B", "Mo", "Mo", "Mo", "Mo", "Mo", "Mo", "Mo", "Mo", "B", "B", "B", "B", "Ag", "Ag", "Ag", "Ag", "Ag", "Ag", "Ag", "Ag", "Ag", "Ag", "Ag", "Ag", "Ag", "Ag", "Ag", "Ag", "Ag", "Ag", "Ag", "Ag", "Ag", "Ag", "Ag", "Ag", "Ag", "Ag", "Ag", "Ag", "Ag", "Ag", "Ag", "Ag", "Ag", "Ag", "Ag", "Ag"], "positions_angstrom": [[-1.114, 6.449, 5.5], [-5.514, 6.449, 5.5], [-4.388, 2.076, 5.5], [-8.788, 2.076, 5.5], [-2.19, 2.667, 5.799], [-6.59, 2.667, 5.799], [-3.31, 7.04, 5.798], [-7.711, 7.04, 5.798], [-1.107, 0.04, 6.126], [-5.507, 0.04, 6.126], [-4.393, 4.414, 6.125], [-8.794, 4.414, 6.125], [-2.172, 5.077, 5.868], [-6.572, 5.077, 5.868], [-3.328, 0.704, 5.869], [-7.728, 0.704, 5.869], [-3.306, 5.819, 7.602], [-7.706, 5.819, 7.602], [-2.195, 1.445, 7.602], [-6.595, 1.445, 7.602], [-4.374, 2.12, 7.812], [-8.774, 2.12, 7.812], [-1.127, 6.493, 7.812], [-5.528, 6.493, 7.812], [-3.3, 8.232, 8.207], [-7.7, 8.232, 8.207], [-2.2, 3.859, 8.207], [-6.6, 3.859, 8.207], [-4.4, 4.54, 8.384], [0.0, 4.54, 8.384], [-1.1, 0.167, 8.384], [-5.5, 0.167, 8.384], [-1.112, 5.262, 9.752], [-5.51, 5.258, 9.745], [-4.386, 0.897, 9.756], [0.009, 0.888, 9.74], [-2.181, 1.578, 9.914], [-6.582, 1.581, 9.912], [-3.321, 5.947, 9.905], [-7.715, 5.952, 9.904], [-1.123, 7.676, 10.313], [-5.516, 7.686, 10.299], [-4.38, 3.306, 10.331], [-8.778, 3.306, 10.326], [-2.205, 3.994, 10.526], [-6.603, 3.989, 10.518], [-3.291, 8.378, 10.521], [-7.694, 8.363, 10.504], [-3.31, 4.698, 12.09], [-7.711, 4.711, 12.082], [-2.199, 0.335, 12.116], [-6.598, 0.354, 12.077], [-4.399, 1.044, 12.01], [-8.809, 1.004, 11.974], [-1.099, 5.422, 11.988], [-5.5, 5.411, 11.978], [-3.327, 7.115, 12.326], [-7.7, 7.119, 12.33], [-2.158, 2.761, 12.362], [-6.595, 2.769, 12.367], [-4.379, 3.371, 12.682], [-8.779, 3.38, 12.644], [-1.14, 7.753, 12.659], [-5.522, 7.787, 12.562], [-5.652, 4.34, 14.658], [-2.737, 4.786, 14.517], [-8.529, 4.912, 14.562], [-5.828, 1.411, 14.705], [-2.97, 1.714, 14.767], [-8.736, 2.013, 14.615], [-5.705, 7.215, 14.667], [-2.818, 7.639, 14.943], [-8.765, 7.831, 14.746], [-7.214, 6.112, 16.712], [-4.268, 6.009, 16.723], [-1.303, 6.127, 16.72], [-7.234, 3.197, 16.7], [-4.289, 3.16, 16.763], [-1.395, 3.296, 16.648], [-7.262, 0.274, 16.751], [-4.356, 0.24, 16.792], [-1.353, 0.421, 16.772], [-5.764, 4.664, 18.743], [-2.831, 4.664, 18.743], [-8.698, 4.664, 18.743], [-5.764, 1.749, 18.743], [-2.831, 1.749, 18.743], [-8.698, 1.749, 18.743], [-5.764, 7.58, 18.743], [-2.831, 7.58, 18.743], [-8.698, 7.58, 18.743], [-7.231, 6.122, 20.781], [-4.298, 6.122, 20.781], [-1.364, 6.122, 20.781], [-7.231, 3.207, 20.781], [-4.298, 3.207, 20.781], [-1.364, 3.207, 20.781], [-7.231, 0.291, 20.781], [-4.298, 0.291, 20.781], [-1.364, 0.291, 20.781]]}, "run_times": ["search of a film's placings with PET-MAD (100 atoms): 83 s on 16 vCPUs (AMD EPYC).", "r²SCAN+rVV10 relaxation of a slab, 5 runs (36 to 100 atoms): 46 to 184 s each on 16 vCPUs (AMD EPYC, Intel Xeon)."]}